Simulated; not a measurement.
{"defect": "a vacancy of O", "place": "6.7 Å from the electrode's outer plane at interface 2, in the monoclinic HfO₂", "stack": "monoclinic HfO₂(010) between TiN(001) electrodes with 3.7 more O per nm²", "series": ["A vacancy of O (3-fold in the interior), in a stack of monoclinic HfO₂(010) between TiN(001) electrodes with 3.7 more O per nm², by its depth"], "model": "The clean cell has 296 atoms and an area of 107 Å², with sides of 10.6 and 10.7 Å. It repeats the electrode and the oxide with no vacuum, so it's a shorted capacitor with two interfaces, whose outer planes of metal are 21.8 Å apart. The electrode is 5 atomic planes of rock-salt TiN(001). It's strained by +2.5% and −3.0% in the plane, to fit the oxide, which has r²SCAN's lattice. The oxide has 4 O atoms beyond its formula for each interface. From interface 1 to 2, its planes of 8 cations have 12, 16, 16, 16, 16, 16, 16 and 12 O atoms before, between and after them. The learned potential PET-MAD annealed its faces from 2200 K, with springs that kept the electrode whole and the layers from mixing. r²SCAN took the lowest of 3 such stacks, tried 14 local disturbances on it (none of the last round lowered it by over 0.06 eV), and relaxed its atoms and period. It is one model, and a real interface has many structures. ", "method": "Plane-wave PAW DFT, with waves that fade out about a cutoff of 510 eV and end at 561, a shifted 2×2×1 k-mesh and 0.2 eV of Gaussian smearing, extrapolated to none. The meta-GGA r²SCAN and the screened hybrid HSE06 each relaxed all the atoms, and the meta-GGA LAK is a single point on r²SCAN's structures. Each functional's last run had a search for lower electronic states, and a free spin unless a note says otherwise. A hybrid gives the oxide the widest gap of these, and is the least suited to the metal. The learned potential PET-MAD relaxed 9 starts at this site. r²SCAN relaxed 1 of the resulting forms and the unrelaxed site, and then the lowest with its ions moved as for a higher and a lower charge. HSE06 began from r²SCAN's lowest, from any near rival of another charge, from the unrelaxed site, and with those moves if a level lay near the Fermi level. Before r²SCAN's lowest form was chosen, another learned potential relaxed 64 distortions of the best so far, which gave no new form to try. The lattice is the clean stack's. Every formation energy includes r²SCAN's step to a 4×4×1 mesh, which is −0.01 eV. The oxide's band edges are its bulk's in the same functional, lined up by the potential at its inner atoms. The cell is neutral, so any charge on the defect comes from the electrodes, whose Fermi level sets it. Every value is for this cell's 9.4 × 10¹³ defects per cm², with no correction to a lone defect. Inside the oxide that density favours smaller charges, lowers a positive defect's levels and raises a negative one's. No value has vibrations or temperature.", "known_errors": "Against 10 measured barriers for electrons, in stacks with stoichiometric interfaces, HSE06 was 1.34 eV off on average (42% of their size), mostly too low. That failed our check, as it did no better between like cases than predicting no change. Against 8 measured barriers for electrons, in stacks with oxidised interfaces, HSE06 was 0.80 eV off on average (25% of their size), mostly too low. That failed our check, as it did no better between like cases than predicting no change. A defect's shift of the barrier had the measured sign in 9 of 9 cases in HSE06, as a median over sites, though 7 of those medians were under 0.1 eV. No formation energy or size of a shift was checked. Where this model's barriers differ from a real gate's, a defect inside the oxide can take another charge there, and its energy differs by about its charge times that. In r²SCAN, doubling the cell's area (at one k-point) lowered the formation energies of charged defects inside the oxide by 0.07 to 0.21 eV in HfO₂ (four cases, averaging 3.5% of their mean size) and by 0.4 to 0.5 eV in SiO₂ (three, 23%). It moved two in amorphous Al₂O₃ by −0.1 and +0.7 eV, the second of which had rebuilt the small cell's glass, and two at an interface by up to 0.06 eV. A harder search, from other random starts, agreed within 0.02 eV in 22 of 23 sampled cases, and lowered one O vacancy in a glass by 1.4 eV (23%). Both used only PET-MAD. Further starts from another learned potential lowered 5 of 50 cases by over 0.1 eV, by a median of 0.4 eV (19%) and up to 4.8, and the method says whether this case had those. No search annealed, so a lower form can still be missed, above all in a glass.", "notes": ["In HSE06 and r²SCAN the bonding also changed over 5 Å from the defect (6 bonds), which is particular to this model, and the bands' shifts include that dipole.", "By a continuum model that is good to about a factor of two, with a charge of +2 its periodic copies raise the formation energy by roughly 0.2 eV, against a lone defect's between the same electrodes."], "conventions": "A formation energy exchanges atoms with O₂ molecules. Edges and peaks count from the Fermi level, and the near atoms' places from the defect, with z rising through the oxide from interface 1 to 2. The barrier runs from the Fermi level to the oxide's conduction edge, and HSE06's is for its own relaxed stack. The bands' shift fades towards a far electrode because the two are shorted. A peak is one in the density of Kohn–Sham states on the oxide's atoms near the defect, between −5 and +2.8 eV, and isn't a charge transition level. An orbital of both spins that lay wholly on those atoms would count as two states. The defect's charge state counts from the clean site, and is inferred from the count of electrons, the spin and the electrode's gain of Bader electrons, where those agree. Other charge states are given if they were found within 0.7 eV in r²SCAN, or 0.35 in HSE06. The electrode's gain is a tenth to four fifths of the charge, since the oxide's polarisation offsets part of it, and its outer layer can take part. The energy of moving this site's O atom elsewhere is the vacancy's formation energy plus that of the O in its new place, in a separate cell with r²SCAN's structure, so the two don't interact. A negative scavenging energy means that the electrode's interior would take it. An O that is added at the interface often takes another's site and pushes that one along it or into the oxide, so its energy depends on this model's structure.", "the_site_in_the_clean_stack_in_r²SCAN": [{"atom": "O246", "bonds_angstrom": ["Hf 2.02", "Hf 2.09", "Hf 2.13"], "bader_charge": -1.34}], "formation_energy_eV": {"HSE06": 5.78, "LAK": 5.95, "r²SCAN": 5.72}, "inferred_charge_state": {"HSE06": "+2", "LAK": "+2", "r²SCAN": "+2"}, "other_charge_states_found_eV_higher": {"HSE06": {"+1": 0.27}, "LAK": {"+1": 0.13}, "r²SCAN": {"+1": 0.33}}, "scavenging_energies_eV": {"on an inner site of the electrode's N, which is pushed towards the interface or into it": {"HSE06": 6.81, "LAK": 7.22, "r²SCAN": 6.65}, "in a vacancy of N that the electrode already has": {"HSE06": 1.98, "LAK": 1.77, "r²SCAN": 1.38}}, "moving_its_O_to_the_nearer_interface_eV": {"HSE06": 3.54, "LAK": 3.67, "r²SCAN": 3.37}, "electron_barrier_of_the_clean_interface_eV": {"HSE06": 1.87, "LAK": 1.81, "r²SCAN": 1.71}, "agreement_of_the_functionals": {"formation_energy": "the same sign in all, with a spread of 0.23 eV, or 4% of its mean size"}, "relaxed_structure": {"HSE06": {"bonds_angstrom": {"Hf230": {"O222": 2.02, "O213": 2.03, "O218": 2.11, "O240": 2.11, "O243": 2.11, "O234": 2.12}, "Hf254": {"O268": 1.98, "O270": 2.01, "O258": 2.09, "O242": 2.12, "O264": 2.13, "O238": 2.27}, "Hf250": {"O262": 1.98, "O258": 2.01, "O233": 2.04, "O266": 2.1, "O240": 2.11, "O244": 2.21}}, "distances_across_the_vacancy_angstrom": {"Hf230–Hf250": {"now": 3.73, "clean": 3.36}, "Hf254–Hf250": {"now": 3.68, "clean": 3.37}, "Hf230–Hf254": {"now": 4.52, "clean": 3.92}}, "new_bonds_between_host_atoms_angstrom": {"N11–Hf280": 2.58, "N21–Hf278": 2.27, "N116–Hf130": 2.58, "Hf277–O282": 2.66, "Hf278–O294": 2.41, "Hf279–O295": 2.56, "Hf280–O285": 2.56}, "broken_bonds_angstrom": {"Hf130–O149": 3.1, "O258–Hf278": 3.26, "O266–Hf278": 2.91, "O268–Hf280": 2.96}, "largest_move_of_a_host_atom_angstrom": {"within 5 Å": 0.6, "beyond": 0.58}, "near_atoms_angstrom": {"Hf230": [1.06, -1.28, -1.55], "O240": [-0.46, -2.22, -0.43], "Hf250": [-1.81, -1.19, 0.83], "O258": [-1.5, 0.56, 1.77], "Hf254": [0.04, 1.93, 1.45], "O234": [2.43, -0.07, -0.47], "O222": [0.85, 0.57, -2.32], "O233": [-2.61, -0.1, -0.7], "O238": [-1.33, 2.49, -0.27], "O266": [-0.31, -1.92, 2.1], "O242": [1.29, 2.57, -0.13], "O270": [1.06, 0.64, 2.6], "O243": [2.17, -2.59, -0.31], "Hf226": [2.65, 1.61, -1.72], "Hf225": [-2.62, 1.63, -1.79], "O218": [-0.3, -2.09, -2.94], "O210": [-1.71, 0.57, -3.3], "O268": [-1.32, 2.97, 2.46], "O244": [-3.16, -2.57, -0.25], "O262": [-2.93, -2.03, 2.22], "O264": [1.48, 3.17, 2.41], "O213": [2.34, -2.06, -2.92]}}, "r²SCAN": {"bonds_angstrom": {"Hf230": {"O222": 2.02, "O213": 2.03, "O218": 2.1, "O243": 2.12, "O234": 2.12, "O240": 2.13}, "Hf254": {"O268": 1.99, "O270": 2.0, "O258": 2.09, "O242": 2.11, "O264": 2.13, "O238": 2.23}, "Hf250": {"O262": 1.97, "O258": 2.0, "O233": 2.03, "O240": 2.1, "O266": 2.15, "O244": 2.23}}, "distances_across_the_vacancy_angstrom": {"Hf230–Hf250": {"now": 3.72, "clean": 3.36}, "Hf254–Hf250": {"now": 3.68, "clean": 3.37}, "Hf230–Hf254": {"now": 4.48, "clean": 3.91}}, "new_bonds_between_host_atoms_angstrom": {"N11–Hf280": 2.6, "N21–Hf278": 2.5, "N116–Hf130": 2.62, "Hf277–O282": 2.72, "Hf278–O294": 2.58, "Hf279–O295": 2.57, "Hf280–O285": 2.63}, "broken_bonds_angstrom": {"Hf130–O149": 3.11, "O258–Hf278": 3.13, "O268–Hf280": 2.83}, "largest_move_of_a_host_atom_angstrom": {"within 5 Å": 0.4, "beyond": 0.51}}}, "other_minima_without_the_electronic_search": {"HSE06": [{"eV_higher": 0.27, "spin_in_the_oxide_muB": 1.0}, {"eV_higher": 0.74}], "r²SCAN": [{"eV_higher": 0.33, "spin_in_the_oxide_muB": 0.9}]}, "electrons": {"HSE06": {"oxide_edges_nearest_the_defect_in_the_clean_stack_eV": {"valence": -3.81, "conduction": 1.87}, "those_edges_as_the_layer_of_defects_shifts_them_eV": {"valence": -4.02, "conduction": 1.66}, "peaks_that_it_adds_in_that_gap": [{"eV": 1.37, "state": "empty", "states_on_the_near_atoms": 1.6, "mostly_on": ["Hf254", "Hf230", "Hf250"]}], "bader_electrons_gained_by_the_electrode": 1.16, "bader_charges": {"Hf230": 2.73, "Hf254": 2.71, "Hf250": 2.71}, "their_changes_from_the_clean_stack": {"Hf230": -0.04, "Hf254": -0.05, "Hf250": -0.05}, "spin_on_the_near_atoms_muB": 0.0, "shift_of_the_oxide's_bands_eV_by_distance_from_that_interface": {"4 Å": -0.1, "9 Å": -0.21, "12 Å": -0.15, "15 Å": -0.04, "18 Å": 0.04}}, "LAK": {"oxide_edges_nearest_the_defect_in_the_clean_stack_eV": {"valence": -2.99, "conduction": 1.81}, "those_edges_as_the_layer_of_defects_shifts_them_eV": {"valence": -3.31, "conduction": 1.49}, "peaks_that_it_adds_in_that_gap": [{"eV": 1.02, "state": "empty", "states_on_the_near_atoms": 1.6, "mostly_on": ["Hf254", "Hf230", "Hf250", "O240"]}], "bader_electrons_gained_by_the_electrode": 1.1, "bader_charges": {"Hf230": 2.73, "Hf254": 2.71, "Hf250": 2.71}, "their_changes_from_the_clean_stack": {"Hf230": -0.04, "Hf254": -0.06, "Hf250": -0.05}, "spin_on_the_near_atoms_muB": 0.0, "shift_of_the_oxide's_bands_eV_by_distance_from_that_interface": {"4 Å": -0.23, "8 Å": -0.31, "12 Å": -0.24, "15 Å": -0.11, "18 Å": -0.02}}, "r²SCAN": {"oxide_edges_nearest_the_defect_in_the_clean_stack_eV": {"valence": -2.87, "conduction": 1.71}, "those_edges_as_the_layer_of_defects_shifts_them_eV": {"valence": -3.18, "conduction": 1.4}, "peaks_that_it_adds_in_that_gap": [{"eV": 1.11, "state": "empty", "states_on_the_near_atoms": 1.6, "mostly_on": ["Hf254", "Hf230", "Hf250", "O240"]}], "bader_electrons_gained_by_the_electrode": 1.08, "bader_charges": {"Hf230": 2.68, "Hf254": 2.66, "Hf250": 2.66}, "their_changes_from_the_clean_stack": {"Hf230": -0.04, "Hf254": -0.06, "Hf250": -0.05}, "spin_on_the_near_atoms_muB": 0.0, "shift_of_the_oxide's_bands_eV_by_distance_from_that_interface": {"4 Å": -0.23, "8 Å": -0.3, "12 Å": -0.23, "15 Å": -0.11, "18 Å": -0.02}}}, "run_times": ["search of the defect's forms with the learned potential PET-MAD, 5 runs (295 to 297 atoms): 111 to 338 s each on 16 vCPUs (AMD EPYC, Intel Xeon).", "relaxation with r²SCAN, 18 runs (295 to 297 atoms): 136 to 879 s each on 16 vCPUs (AMD EPYC).", "single point with r²SCAN, 13 runs (295 to 297 atoms): 256 to 1,611 s each on 32 vCPUs (AMD EPYC, Intel Xeon).", "relaxation with r²SCAN, 4 runs (295 atoms): 572 to 4,189 s each on 32 vCPUs (AMD EPYC, Intel Xeon).", "relaxations with a learned potential, and not DFT, 5 runs (295 to 297 atoms): 9 to 16 s each on one shared H100.", "single point with HSE06, 2 runs (296 atoms): 221 to 417 s each on one H100.", "relaxation with HSE06 (296 atoms): 43 s on one H100.", "single point with HSE06, 7 runs (295 to 297 atoms): 188 to 282 s each on one H200.", "relaxation with HSE06, 5 runs (295 to 296 atoms): 50 to 153 s each on one H200.", "single point with LAK, 7 runs (295 to 297 atoms): 731 to 3,468 s each on 32 vCPUs (AMD EPYC, Intel Xeon).", "survey of an interstitial's places with the learned potential PET-MAD, 2 runs (297 atoms): 100 to 142 s each on 16 vCPUs (AMD EPYC).", "single point with PBEsol, 5 runs (295 to 297 atoms): 467 to 1,119 s each on 32 vCPUs (AMD EPYC)."]}